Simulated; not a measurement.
{"formula": "Cs4USe4", "space_group": "I-42m", "property": "Bader charges", "method": {"name": "r²SCAN+rVV10, with Bader's analysis of the density", "program": "our DFT code", "known_error": "In our tests on over 100 crystals, our DFT code's and VASP's mean charges of an element differed by 0.01 e in the median, and by about 0.3 e at most, in perchlorates, where our DFT code's match a calculation with all the electrons."}, "notes": ["A Bader charge is not an oxidation state: in a salt it's usually smaller, and in an alloy it also counts how the atoms share the space.", "Our own script averages the atoms' charges, and gives any maximum of the density on a bond between two like atoms of a non-metal or metalloid to those atoms.", "The values leave out spin–orbit coupling.", "The remaining notes are on the crystal's structure and ground state.", "A partly filled 5f shell has several states in r²SCAN, and a calculation can end in one that is up to 0.1 eV per atom above the lowest, with another gap and another ranking of the magnetic orders.", "The ground state's moments on uranium are the spins alone, without the orbital moments that spin–orbit coupling brings. The real moments on uranium, and their order, may be quite different, or they may vanish.", "r²SCAN puts the filled 5f levels of uranium too high and the empty ones too low, so the real gap may be much wider than r²SCAN's.", "With spin–orbit coupling a gap in r²SCAN+rVV10 is usually too narrow, so it needn't be nearer the real one than the gap without.", "r²SCAN+rVV10 can choose the wrong magnetic order, or give one to a crystal that really has none."], "caution": "The crystal's structure or ground state is in some doubt; see the notes after the results.", "structure": {"cell": {"a": 7.346, "c": 14.594}, "sites": [["Cs", "8i", 0.1949, 0.1949, 0.3563], ["U", "2a", 0, 0, 0], ["Se", "8i", 0.2077, 0.2077, 0.1098]], "relaxed_in": "r²SCAN+rVV10", "starting_structure": "a calculated one from the Alexandria database"}, "values": {"mean_charges_e": {"Cs": 0.78, "U": 1.79, "Se": -1.23}, "mean_basin_volumes_Å3": {"Cs": 41.5, "U": 23.5, "Se": 49.3}}, "ground_state": {"method": "r²SCAN+rVV10", "program": "our DFT code", "energy_above_hull_meV_per_atom": 72, "magnetic_order": "ferromagnetic", "kind_of_order_is_decided_in_this_method": false}, "notes_on_the_results": {"notes": ["The remaining notes are on the crystal's structure and ground state.", "The magnetic order is undecided, since the lowest states are too close to rank with confidence."]}, "run_times": {"this_property": ["Our DFT code, r²SCAN+rVV10 single point with Bader charges (9 atoms, 5×5×5 k-mesh, spin-polarised): 67 s on 16 vCPUs (Intel Xeon)."]}}